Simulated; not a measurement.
{"formula": "RbS2", "space_group": "I-42d", "property": "spin–orbit splittings at the band edges", "method": {"name": "r²SCAN with spin–orbit coupling", "program": "dft", "known_error": "In our tests on 11 semiconductors with no atom heavier than tellurium, r²SCAN's split-off energies were typically 5% under the measured ones (in Carrier and Wei, arXiv:cond-mat/0403409), while its gaps are usually too narrow, and its spin splittings have had only one test against measurement (Sakano et al., arXiv:1205.3005)."}, "notes": ["The bands, and so the gap, were made self-consistent with spin–orbit coupling, with no atom moved.", "The remaining notes are on the crystal's structure and ground state.", "The gap in r²SCAN+rVV10 is typically 20 to 30% too narrow, by our tests."], "structure": {"cell": {"a": 10.79, "c": 12.822}, "sites": [["Rb", "8c", 0, 0, 0.167], ["Rb", "8d", 0.2988, 0.25, 0.125], ["S", "16e", 0.0631, 0.2425, 0.3009], ["S", "16e", 0.111, 0.6552, 0.639]], "relaxed_in": "r²SCAN+rVV10", "starting_structure": "a guess, made by putting other elements into another crystal's structure, and relaxing or resizing it with learned potentials"}, "values": {"r²SCAN_gap_without_the_coupling_eV": 2.22, "r²SCAN_gap_with_the_coupling_eV": 2.21, "valence_top_at": "Γ", "conduction_bottom_at": "Γ", "valence_spin_splitting_meV": 0, "valence_spin_splitting_coefficient_α_eV_Å": "under 0.05", "conduction_spin_splitting_meV": 0, "conduction_spin_splitting_coefficient_α_eV_Å": "under 0.05"}, "ground_state": {"method": "r²SCAN+rVV10", "program": "dft", "energy_above_hull_meV_per_atom": 24, "magnetic_order": "none"}, "notes_on_the_results": {"notes": ["Without the coupling, neither edge is a threefold level that lies clear of the other bands, so no split-off energy is given.", "Spins at the valence edge: the band's two branches lie within 1 meV of each other. Near Γ they have no splitting that is linear in k, or one with a coefficient under 0.05 eV Å. The fit gives about 0.005, which is too small to be resolved here.", "Spins at the conduction edge: the band's two branches lie within 1 meV of each other. Near Γ they have no splitting that is linear in k, or one with a coefficient under 0.05 eV Å. The fit gives about 0.008, which is too small to be resolved here."]}, "run_times": {"this_property": ["r²SCAN single point (24 atoms, 16 k-points): 20 s on 4 vCPUs (Intel Xeon).", "r²SCAN single point (24 atoms, 75 k-points): 13 s on 16 vCPUs (AMD EPYC).", "r²SCAN single point with band energies (24 atoms, 16 k-points, bands at 25 k-points): 16 s on 16 vCPUs (Intel Xeon).", "r²SCAN single point with band energies (24 atoms, 16 k-points, bands at 3 k-points): 22 s on 4 vCPUs (Intel Xeon).", "r²SCAN+SOC single point with band energies (24 atoms, 16 k-points, with a search for the band edges over many further k-points): 76 s on 16 vCPUs (Intel Xeon).", "Together these used 31 vCPU-minutes."]}}